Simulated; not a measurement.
{"formula": "C11H11FO2", "space_group": "P2_1", "property": "band gap", "method": {"name": "HSE06, without phonons or spin–orbit coupling, but for the values that name the coupling", "program": "dft", "known_error": "In our tests on crystals of molecules or rare-gas atoms, HSE06's gap was 2 to 4.6 eV narrower than our G₀W₀'s and 3.8 narrower than one measured band gap, though 0.3 above one edge of absorption."}, "notes": ["HSE06's band edges were sought on its k-mesh, at points where the ground state's bands lie at or near their edges, and where its own levels pointed to a narrower gap. So a place that symmetry doesn't fix is usually taken from those bands, and is only rough.", "Coordinates of k are in the reciprocal axes of the conventional cell."], "structure": {"cell": {"a": 9.22, "b": 4.636, "c": 10.818, "beta": 113.47}, "sites": [["C", "2a", 0.0892, 0, 0.2516], ["C", "2a", 0.1109, 0.1929, 0.3716], ["C", "2a", 0.1679, 0.9835, 0.0537], ["C", "2a", 0.1914, 0.095, 0.1801], ["C", "2a", 0.2443, 0.4181, 0.6613], ["C", "2a", 0.2623, 0.0742, 0.9896], ["C", "2a", 0.2852, 0.2544, 0.4479], ["C", "2a", 0.3131, 0.2956, 0.2389], ["C", "2a", 0.3276, 0.4361, 0.5718], ["C", "2a", 0.3815, 0.2756, 0.0457], ["C", "2a", 0.4068, 0.3862, 0.1718], ["H", "2a", 0.0348, 0.4956, 0.8193], ["H", "2a", 0.0467, 0.3958, 0.339], ["H", "2a", 0.0653, 0.0865, 0.4384], ["H", "2a", 0.0753, 0.8261, 0.006], ["H", "2a", 0.1212, 0.7783, 0.2865], ["H", "2a", 0.1456, 0.2701, 0.6378], ["H", "2a", 0.3069, 0.4737, 0.7668], ["H", "2a", 0.351, 0.0505, 0.477], ["H", "2a", 0.4503, 0.5063, 0.6147], ["H", "2a", 0.4538, 0.3416, -0.0073], ["H", "2a", 0.5007, 0.5402, 0.2207], ["O", "2a", 0.2177, 0.657, 0.5705], ["O", "2a", 0.3473, 0.4114, 0.3634], ["F", "2a", 0.2387, 0.9602, 0.8672]], "relaxed_in": "r²SCAN+rVV10", "starting_structure": "a measured one from the Crystallography Open Database"}, "values": {"band_gap_eV": 4.64, "gap_type": "indirect", "valence_top_at": "zone-boundary point k = (0.5, 0.5, 0)", "conduction_bottom_at": "near k = (0.01, 0.12, −0.43)", "least_direct_gap_eV": 4.7, "least_direct_gap_at": "near k = (0.08, 0.18, 0.34)", "band_gap_with_spin_orbit_eV": 4.64}, "ground_state": {"method": "r²SCAN+rVV10", "program": "dft", "energy_above_hull_meV_per_atom": 254, "band_gap_eV": 3.76, "magnetic_order": "none"}, "notes_on_the_results": {"notes": ["Spin–orbit coupling doesn't change the gap in r²SCAN on this structure, and so is taken not to change HSE06's.", "The remaining notes are on the crystal's structure and ground state.", "Its volume ends 6% smaller than in the measured structure from which it began. The calculation leaves out thermal and zero-point expansion."]}, "run_times": {"this_property": ["HSE06 single point with band energies (50 atoms, 12 k-points, bands at 8 k-points): 30 s on 16 vCPUs (AMD EPYC).", "r²SCAN single point, 2 runs (50 atoms): 9 s (30 k-points) and 17 s (96 k-points) on 16 vCPUs.", "r²SCAN single point with band energies, 3 runs (50 atoms, 30 k-points): from 16 s (bands at 38 k-points) to 22 s (bands at 73 k-points) on 16 vCPUs (AMD EPYC), summing to 55 s.", "r²SCAN+SOC single point with band energies (50 atoms, 30 k-points, with a search for the band edges over many further k-points): 91 s on 16 vCPUs (AMD EPYC).", "Together these used 54 vCPU-minutes.", "Of these, the runs added for a study of the band edges with spin–orbit coupling (methods run: r²SCAN, r²SCAN+SOC) used 46 vCPU-minutes.", "A calculation may also rest on runs that weren't added for it."]}}